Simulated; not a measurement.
{"formula": "Sc3Bi2Se", "space_group": "C2/m", "property": "orbital make-up of the electronic states", "method": {"name": "r²SCAN+rVV10, with Löwdin's projections of the states", "program": "our DFT code", "known_error": "In our tests on 61 crystals, our DFT code and VASP agreed within 0.05 eV on a centre and 1 point on a share nine times in ten, but another choice of orbitals often changes a share by 10 to 60% of itself, and typically moves a centre by 0.1 eV, or by 0.3 for an early metal's d and 0.7 for a metal's p."}, "notes": ["Our DFT code projects the states on free atoms' orbitals, made orthogonal by Löwdin's method, and our own script averages over energy, so counts and shares are approximate.", "A shell's centre is the mean energy of the middle 80% of its filled states, over all its element's atoms, and its marks are the means around their 10% and 90% points. Its count includes its share of the bonds, so a formally empty shell has one too.", "Energies are from the Fermi level, and states are counted down to −17 eV. A shell may have gaps between its marks, so its centre is a mean and needn't be a level. Weight in a distant band can pull a mark far out, and the centre too.", "Densities of states are of both spins, and are converged to about 5%, except beside narrow peaks and in dips. Those at the Fermi level are averaged over about 0.1 eV, so beside a steep edge they take in its tail.", "The rest of the states lies in shells that aren't named, such as most elements' outer s, or in no orbital, as between the atoms. Most metals' empty p shells aren't projected on, so their neighbours' counts and shares take in part of that weight.", "The d shell of Sc is wide enough to take in part of the neighbours' states, so its weight in the filled states and at the Fermi level can be too high.", "These states are calculated without spin–orbit coupling, which would split Bi 6p and Se 4p."], "values": {"filled_shells": {"Sc 3d": {"electrons_per_atom": 1.8, "centre_eV": -2.69, "lower_mark_eV": -7.3, "upper_mark_eV": -0.4}, "Bi 6s": {"electrons_per_atom": 1.7, "centre_eV": -11.49, "lower_mark_eV": -12.1, "upper_mark_eV": -10.4}, "Bi 6p": {"electrons_per_atom": 4.0, "centre_eV": -2.92, "lower_mark_eV": -4.9, "upper_mark_eV": -1.5}, "Se 4p": {"electrons_per_atom": 4.8, "centre_eV": -5.06, "lower_mark_eV": -5.9, "upper_mark_eV": -3.4}}, "states_at_the_fermi_level_per_eV_per_atom": 0.43, "mean_states_per_eV_per_atom_in_ranges_from_the_fermi_level": {"−1.5 to 0 eV": 0.25, "−0.3 to 0 eV": 0.32, "0 to 0.3 eV": 0.6, "0 to 1.5 eV": 1.28}, "shares_at_the_fermi_level_percent": {"Sc 3d": 84, "Bi 6p": 8, "Se 4p": 2, "the rest": 6}, "states_at_the_fermi_level_per_eV_per_atom_of_its_element": {"Sc 3d": 0.72, "Bi 6s": 0.004, "Bi 6p": 0.097, "Se 4p": 0.04}}, "structure": {"cell": {"a": 7.099, "b": 12.285, "c": 7.141, "beta": 109.36}, "sites": [["Sc", "4i", 0.229, 0, 0.7301], ["Sc", "8j", 0.2472, 0.1733, 0.2599], ["Bi", "2a", 0, 0, 0], ["Bi", "2d", 0, 0.5, 0.5], ["Bi", "4g", 0, 0.3396, 0], ["Se", "4h", 0, 0.1678, 0.5]], "relaxed_in": "r²SCAN+rVV10", "starting_structure": "a calculated one from the Alexandria database"}, "ground_state": {"method": "r²SCAN+rVV10", "program": "our DFT code", "energy_above_hull_meV_per_atom": 41, "magnetic_order": "none"}, "notes_on_the_results": {"notes": ["Within 1.5 eV of the Fermi level the density of states, per eV and atom and averaged over about 0.1 eV, is highest (2.83) at the upper end of that range. Within 1.5 eV of the Fermi level it is lowest (0.15) at −0.90 eV."]}, "run_times": {"this_property": ["Our DFT code, r²SCAN+rVV10 single point with density of states (12 atoms, 6×6×6 k-mesh, 1,210-point k-mesh for the density of states): 75 s on 16 vCPUs (AMD EPYC)."]}}